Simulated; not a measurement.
{"formula": "YPdSn", "space_group": "Pnma", "property": "surface energy and work function", "of": {"face": "(0 0 1)", "termination": "Y, with PdSn at 0.96 Å beneath it as cut"}, "method": {"name": "r²SCAN on a slab", "program": "dft", "known_error": "In our r²SCAN tests, work functions were 0.2 eV too low on average and up to 0.7 (37 faces of 16 crystals), and five elements' mean surface energies within 21% of measurement; compounds' are untested."}, "notes": ["The surface stress is rough: in our test on one face of a metal, it went from 0.8 to 1.9 N/m with the mesh and the thickness.", "The cut breaks 18.0 Y–Pd (3.17 to 3.35 Å), 18.0 Y–Sn (3.19 to 3.31 Å), 6.0 Pd–Sn (2.71 Å) and 6.0 Y–Y (3.68 Å) bonds per nm², for the two new faces together.", "The slab is bare and stoichiometric. A learned potential (PET-OMat) chose its cut and starting positions, from which r²SCAN relaxed it. A reconstruction may have been missed, and no other thickness was tried.", "The values leave out spin–orbit coupling."], "structure": {"cell": {"a": 7.228, "b": 4.617, "c": 7.933}, "sites": [["Y", "4c", 0.0087, 0.25, 0.2071], ["Pd", "4c", 0.2985, 0.25, 0.9167], ["Sn", "4c", 0.1959, 0.25, 0.5883]], "relaxed_in": "r²SCAN", "starting_structure": "a calculated one from the Materials Project", "slab": {"atoms": 24, "thickness_A": 15.9, "surface_cell": {"a": 4.62, "b": 7.23, "gamma": 90.0}}}, "values": {"surface_energy_J_per_m2": 1.46, "work_function_eV": 3.2, "tensile_surface_stress_averaged_over_directions_N_per_m": 1.2, "outer_atoms_move_out_from_slab_middle_A": {"Y": -0.4}}, "ground_state": {"method": "r²SCAN", "program": "dft", "energy_above_hull_meV_per_atom": 0, "magnetic_order": "none"}, "notes_on_the_results": {"notes": ["Another cut of this face gives 1.45 J/m²."]}, "run_times": {"this_property": ["The learned potential PET-OMat, first guess at the structure, which DFT may not use (12 atoms): 7 s on 4 vCPUs (AMD EPYC).", "The learned potential PET-OMat, screening and relaxations of candidate slabs, 3 runs (at most 112 atoms): from 36 s (1 face) to 2.7 min (13 faces) on 16 vCPUs, summing to 4.1 min.", "r²SCAN relaxation in a fixed cell, 4 runs (24 atoms, cell with vacuum, 5 steps): from 25 s to 59 s (both of those: 40 k-points) on 16 vCPUs, summing to 3.3 min.", "r²SCAN single point, 7 runs: from 23 s (24 atoms, 72 k-points, cell with vacuum) to 41 s (12 atoms, 936 k-points) on 16 vCPUs, summing to 3.6 min.", "Together these used 2.9 vCPU-hours.", "These runs were for 4 cuts of its faces together."]}}